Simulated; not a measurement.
{"material": "amorphous Si₃₅Se₆₅", "family": "selector and phase-change alloys", "design": {"base": "Se", "second": "Si", "second_percent": 35, "third": null, "third_percent": 0, "fourth": null, "fourth_percent": 0}, "nominal_atomic_percent": {"Se": 65.0, "Si": 35.0}, "method": "One cell of this glass, which learned potentials quenched from the melt and DFT then relaxed. One cell's values scatter about the glass's. The melts were cooled under a load, which was chosen to bring six trial glasses near their measured densities. So fast a quench leaves more disorder than a real glass has, and the composition may really crystallise or unmix. VASP then calculated the cells in r²SCAN+rVV10 at one k-point, without spin. A cell counts as relaxed if no force is over 0.15 eV/Å. A learned potential proposes how the ions follow a strain or a field, and directions in which it slides are pinned. That can leave one cell's modulus a fifth too high. The moduli are Voigt's averages, an upper bound. Neighbours are counted within 0.4 Å of the sum of their covalent radii but not across four-membered rings, and their means are over the atoms. The mean bond length averages each kind of bond's median. The formation energy is from the elements' crystals and molecules, whose runs had their own cutoff and k-meshes, with no correction. The electrons' responses are plain r²SCAN's. The spectrum is of independent electrons on a finer mesh, with the empty bands raised by HSE06's shift. Tauc's line is fitted where α is 100,000 to 400,000 per cm. The index is at 1550 nm, from that spectrum alone. The index leaves out the defects' absorption, below the Tauc gap or under 0.25 eV in r²SCAN. A nearly gapless cell's index can be a fifth from the others'.", "check_against_measurements": {"summary": "Against measurements on chalcogenide films and glasses, this method's mean error, and its root-mean-square error in a change, were: density 3% low and 4% (32 cases, and 1 with no value); Young's modulus 14% low and 20% (32 cases); index 7% high and 11% (18 cases); dielectric constant κ 4% high and 24% (8 cases, and 2 with no value); Tauc gap 22% low and 29% (27 cases). Over amorphous materials of all sorts, they were 1% high and 2% for 50 bond lengths, and 1% high and 13% for 53 coordination numbers. Between like materials the Tauc gap did no better than predicting no change. There were too few cases to judge dielectric constant κ. No formation energy or thermal conductivity was compared.", "properties": {"density": {"bar": "met", "least_change_taken_as_resolved": "10%"}, "Young's modulus": {"bar": "missed, with an error in a change of 20%, against a bar of 13% and 44% for predicting no change", "least_change_taken_as_resolved": "22%"}, "refractive index": {"bar": "missed, with an error in a change of 11%, against a bar of 3.5% and 22% for predicting no change", "least_change_taken_as_resolved": "13%"}, "mean bond length": {"bar": "missed, with an error in a change of 2.7% among films, against a bar of 2% and 22% for predicting no change", "least_change_taken_as_resolved": "4%"}, "mean coordination number": {"bar": "missed, with an error in a change of 13% (15% among films), against a bar of 10% and 69% for predicting no change", "least_change_taken_as_resolved": "17%"}}, "failed": {"Tauc gap, between like materials": "an error in a change of 29%, against a bar of 9% and 24% for predicting no change"}}, "atoms_in_the_cell": {"Se": 65, "Si": 35}, "density_g_per_cm3": 3.162, "youngs_modulus_gpa": 13.728, "mean_coordination": 2.7, "mean_bond_length_angstrom": 2.294, "formation_energy_ev_per_atom": -0.378, "static_dielectric_constant": 5.759, "refractive_index": 2.102, "tauc_gap_ev": 2.6, "bulk_modulus_gpa": 10.19, "shear_modulus_gpa": 5.382, "electronic_dielectric_constant": 4.43, "hse06_gap_between_levels_at_gamma_ev": 1.764, "failures": [], "structure_from_the_learned_potential": {"cubic_cell_side_angstrom": 14.673, "positions_angstrom": {"Se": [[6.469, 6.844, 8.883], [14.287, 5.827, 7.553], [0.035, 0.854, 5.059], [6.235, 11.298, 5.17], [3.65, 8.64, 4.705], [8.79, 5.848, 3.86], [3.952, 2.159, 0.932], [3.987, 6.468, 0.758], [2.829, 12.938, 4.726], [8.765, 1.983, 12.044], [3.957, 9.246, 9.714], [0.773, 9.246, 7.703], [12.051, 11.043, 2.558], [7.707, 9.81, 10.395], [10.703, 10.804, 12.277], [6.404, 9.635, 2.119], [14.437, 12.155, 12.469], [7.448, 12.055, 13.609], [10.479, 5.983, 6.917], [10.747, 12.283, 5.577], [4.671, 12.118, 11.191], [14.461, 13.321, 1.741], [14.442, 11.846, 5.621], [8.646, 12.519, 2.445], [7.726, 6.788, 0.565], [12.443, 4.173, 4.677], [7.618, 0.856, 0.704], [9.258, 9.152, 4.372], [0.598, 5.652, 14.122], [13.773, 2.573, 1.703], [11.4, 7.035, 1.664], [0.352, 4.193, 10.965], [6.117, 3.799, 2.796], [2.135, 9.062, 14.059], [5.92, 4.528, 6.22], [1.306, 10.555, 2.359], [9.688, 3.874, 0.397], [13.431, 9.009, 14.149], [12.191, 0.297, 13.976], [12.801, 11.705, 9.077], [11.929, 6.276, 12.559], [5.832, 8.774, 13.069], [0.691, 7.114, 2.68], [8.277, 13.41, 10.518], [1.384, 0.684, 13.597], [8.811, 3.789, 8.797], [5.319, 0.521, 12.417], [1.468, 12.749, 8.994], [1.395, 4.029, 4.592], [8.396, 5.676, 11.807], [0.354, 7.903, 10.991], [3.493, 12.778, 0.754], [2.711, 6.02, 8.568], [12.537, 8.627, 5.434], [3.678, 6.077, 11.813], [13.713, 0.429, 10.732], [1.492, 2.448, 8.253], [5.636, 3.426, 10.054], [3.751, 1.443, 6.09], [9.672, 9.198, 13.788], [11.348, 0.266, 2.967], [5.962, 0.01, 3.589], [12.388, 3.01, 8.383], [9.139, 2.606, 5.214], [6.014, 3.816, 13.778]], "Si": [[12.407, 4.762, 6.909], [4.387, 7.04, 9.719], [7.416, 3.939, 4.612], [3.899, 7.763, 13.554], [10.743, 12.752, 3.33], [14.476, 3.861, 8.74], [7.999, 4.94, 13.905], [14.116, 14.38, 12.86], [14.001, 7.16, 12.938], [13.038, 0.399, 1.416], [5.573, 10.031, 11.122], [2.52, 1.138, 2.418], [3.765, 0.245, 4.168], [0.035, 11.402, 7.839], [4.837, 10.322, 3.631], [10.288, 4.596, 5.131], [7.816, 3.667, 10.833], [6.951, 1.764, 13.408], [0.688, 2.234, 3.329], [1.797, 7.175, 0.688], [6.487, 13.288, 11.957], [1.599, 2.215, 6.001], [7.791, 10.726, 3.582], [8.61, 11.484, 11.707], [11.238, 10.287, 4.551], [11.474, 7.852, 14.156], [9.51, 5.8, 1.544], [14.647, 9.58, 5.589], [6.717, 4.575, 8.393], [1.717, 14.256, 0.919], [1.604, 6.066, 10.596], [3.183, 11.765, 2.791], [1.522, 8.909, 3.887], [5.904, 1.629, 2.01], [14.279, 12.922, 10.318]]}}, "structure_relaxed_by_dft": {"cubic_cell_side_angstrom": 14.754, "positions_angstrom": {"Se": [[6.519, 6.564, 8.965], [14.117, 5.877, 7.402], [14.568, 0.875, 5.009], [6.209, 11.326, 4.993], [3.597, 8.743, 4.609], [8.889, 5.826, 3.603], [4.003, 2.373, 1.115], [4.053, 6.482, 0.692], [2.72, 12.938, 4.583], [8.933, 1.962, 12.541], [4.15, 9.302, 9.716], [0.658, 9.184, 7.581], [12.053, 11.138, 2.28], [7.83, 9.95, 10.478], [10.851, 10.934, 12.336], [6.363, 9.725, 1.919], [0.02, 12.249, 12.442], [7.61, 11.969, 13.82], [10.263, 5.852, 6.916], [10.833, 12.289, 5.349], [4.775, 12.179, 11.498], [14.591, 13.464, 1.676], [14.466, 11.846, 5.564], [8.596, 12.718, 2.385], [8.208, 7.038, 0.494], [12.181, 3.955, 4.711], [7.815, 1.409, 1.331], [9.262, 9.192, 4.007], [0.661, 5.802, 14.053], [13.819, 2.595, 1.618], [11.815, 7.237, 1.564], [0.255, 4.405, 10.905], [5.665, 3.964, 3.598], [2.295, 9.158, 14.116], [5.505, 3.367, 7.075], [1.209, 10.586, 2.235], [10.149, 4.102, 0.306], [13.609, 9.232, 14.038], [12.42, 0.287, 13.868], [12.979, 11.771, 9.102], [12.137, 6.432, 12.513], [5.969, 8.641, 13.012], [0.728, 7.124, 2.567], [8.327, 13.592, 10.829], [1.519, 0.743, 13.619], [8.751, 3.52, 9.051], [5.523, 0.462, 13.138], [1.59, 12.648, 8.883], [1.335, 3.975, 4.556], [8.643, 5.637, 11.903], [0.466, 8.113, 10.953], [3.472, 12.832, 0.676], [2.737, 6.157, 8.55], [12.526, 8.645, 5.182], [3.649, 6.104, 11.802], [14.046, 0.399, 10.66], [1.398, 2.639, 8.22], [5.746, 3.322, 10.774], [3.404, 1.118, 6.205], [9.804, 9.206, 13.742], [11.364, 0.264, 2.735], [5.851, 0.062, 3.673], [12.384, 3.045, 8.464], [8.749, 2.588, 5.343], [6.293, 4.029, 14.192]], "Si": [[12.21, 4.715, 6.861], [4.48, 7.048, 9.74], [7.057, 4.288, 5.501], [3.983, 7.763, 13.557], [10.761, 12.829, 3.117], [14.414, 4.015, 8.683], [8.343, 5.085, 14.066], [14.387, 14.477, 12.813], [14.178, 7.359, 12.87], [13.137, 0.419, 1.278], [5.688, 10.092, 11.215], [2.509, 1.208, 2.39], [3.65, 0.194, 4.154], [0.052, 11.375, 7.772], [4.807, 10.36, 3.465], [9.967, 4.46, 5.084], [7.993, 3.561, 11.177], [7.151, 1.901, 13.984], [0.596, 2.202, 3.294], [1.886, 7.241, 0.605], [6.603, 13.362, 12.334], [1.408, 2.181, 5.998], [7.776, 10.813, 3.379], [8.729, 11.583, 11.851], [11.243, 10.31, 4.262], [11.697, 7.978, 14.158], [9.931, 5.965, 1.605], [14.636, 9.576, 5.458], [6.558, 4.188, 8.829], [1.783, 14.395, 0.868], [1.607, 6.21, 10.538], [3.109, 11.774, 2.67], [1.475, 8.949, 3.771], [5.869, 2.025, 2.493], [14.545, 12.949, 10.272]]}}, "run_times": ["melt and quench on a learned NEP in LAMMPS, and an anneal on PET-MAD-S 1.6, 6 runs (100 atoms): 746 to 1,055 s each on 4 vCPUs (AMD EPYC, Intel Xeon).", "r²SCAN+rVV10 relaxation in VASP, 6 runs (100 atoms): 335 to 8,441 s each on 16 vCPUs (AMD EPYC, Intel Xeon).", "r²SCAN response to a field in VASP, 4 runs (100 atoms): 1,998 to 2,507 s each on 16 vCPUs (AMD EPYC).", "r²SCAN+rVV10 force constants in VASP, 4 runs (100 atoms): 446 to 865 s each on 16 vCPUs (AMD EPYC, Intel Xeon).", "r²SCAN+rVV10 elastic constants in VASP, 5 runs (100 atoms): 780 to 1,644 s each on 16 vCPUs (AMD EPYC, Intel Xeon).", "HSE06 levels in VASP, 4 runs (100 atoms): 145 to 185 s each on 16 vCPUs (AMD EPYC, Intel Xeon).", "r²SCAN optical spectrum in VASP, 4 runs (100 atoms): 551 to 667 s each on 16 vCPUs (AMD EPYC).", "r²SCAN+rVV10 elastic constants in VASP, with no result: 1,610 s on 16 vCPUs (AMD EPYC)."]}